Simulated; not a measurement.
{"formula": "CaMgSi2O6", "space_group": "C2/c", "property": "point defect", "of": {"defect": "La on Ca's site"}, "method": {"name": "r²SCAN supercell at one k-point, searched from several starting structures in PBEsol, corrected for its size, and set against HSE06's band edges", "program": "VASP 6.6.1, with our DFT code for the band edges and the permittivity, and pydefect 0.10.1 for the correction", "known_error": "Twenty donors' levels were 0.15 eV from measured ones on average, but the seven deeper than 0.1 eV were 0.4 off and the worst 1.4; formation energies were 0.5 eV off for Schottky and Frenkel pairs, nearly all in halides, and a like calculation of neutral oxygen vacancies was 0.8 eV off."}, "notes": ["Charges from +1 to −3 were calculated, in a supercell of 80 atoms whose images lie 9.8 Å apart. There, at one mean-value k-point, away from Γ, VASP relaxed 20 defect structures with PBEsol, and then, with r²SCAN, the best at each charge that the defect held. A relaxation stops, often at its first step in the second functional, once it is predicted to gain under 4 meV more in the first or 8 meV in the second, and that gain is counted. One that runs out of steps may have up to 50 meV left. The size correction (after Kumagai and Oba) uses a static permittivity of 7.3 to 9.5 by axis.", "This La has its usual valence at a charge of +1, so at −3 the last electrons may be trapped on the host's atoms beside it. Only the nearest neighbours are listed, so longer bonds may be left out. HSE06 often makes so wide a gap too narrow, by a few tenths of an eV or, in the widest, by over 2 eV, so levels may lie further from one edge or both than is given, and one just inside the true gap may be missed. The edges' error also passes into the formation energies of charged states, and of those with a shallow or localised carrier.", "The remaining notes are on the crystal's structure and ground state.", "The gap in r²SCAN is typically 20 to 30% too narrow, by our tests."], "caution": "Some of these results are doubtful; see the notes after them.", "values": {"host_band_gap_eV": 7.01, "stable_charges": [1, 0], "further_charges_may_be_stable": true, "transition_levels": [{"charges": "+1/0", "above_valence_band_eV": null, "below_conduction_band_eV": null}], "formation_energy_with_fermi_level_at_valence_band_top_eV": {"+1": -3.86, "0": null}, "formation_energy_with_fermi_level_in_mid_gap_eV": -0.36, "growth_for_these_energies": {"favours_the_defect": "most", "chemical_potentials_from_elements_at_0_K_eV": {"La": -3.21, "Ca": -2.9}, "in_equilibrium_with": ["elemental Si", "solid La₂Si₂O₇ from the Materials Project", "solid Mg₂SiO₄ from the Materials Project", "solid MgSiO₃ from the Materials Project"]}, "unpaired_electrons": {"+1": 0, "0": 1}}, "structure": {"cell": {"a": 9.759, "b": 8.907, "c": 5.26, "beta": 105.98}, "sites": [["Ca", "4e", 0, 0.1993, 0.25], ["Mg", "4e", 0, 0.5913, 0.25], ["Si", "8f", 0.2136, 0.0935, 0.7691], ["O", "8f", 0.1157, 0.4123, 0.1425], ["O", "8f", 0.1382, 0.2505, 0.6798], ["O", "8f", 0.1494, 0.0174, 0.0028]], "relaxed_in": "r²SCAN", "starting_structure": "a measured one from the Crystallography Open Database"}, "ground_state": {"method": "r²SCAN", "program": "our DFT code", "energy_above_hull_meV_per_atom": 0, "magnetic_order": "none"}, "notes_on_the_results": {"notes": ["Aligned by the mean electrostatic potential, HSE06's valence-band top lies 0.84 eV below r²SCAN's, and its conduction-band bottom 0.22 eV above r²SCAN's, whose gap is 5.95 eV with the supercell's settings. Unless it is said below, a deep level stays put while those edges move, so its depth changes by that edge's shift.", "The charges' crossing (+1/−3) lies 6.31 eV above the valence-band top.", "At a charge of +1, it has 8 O at 2.36 to 2.73 Å, where Ca had 8 O at 2.34 to 2.74 Å. At a charge of −3, it has 8 O at 2.38 to 2.65 Å, where Ca had 8 O at 2.34 to 2.74 Å, and 3 Si atoms have moved 0.6 to 0.8 Å off their sites. At a charge of 0 the defect has the localised electron. 100% of its orbital is on one La. The La's 8 bonds to O, of 2.36 to 2.73 Å, lengthen by between 0.05 and 0.18 Å.", "The following capture's numbers are only for information, and aren't settled, since the energy of one of its two charges isn't. At a charge of 0 the defect can capture a hole from the valence-band top, which frees 5.19 eV. The atoms then move, by 1.6 amu^½ Å in mass-weighted distance, and give 1.09 eV to phonons, so the emission peaks at 4.10 eV. Of that relaxation, 0.46 eV is the correction for the cell's size, mostly for the ions' polarisation beyond it. The motion and its forces are only those within the cell. By the forces that set off that motion, the phonons' mean energy is 73 meV, and so the Huang–Rhys factor is 15. That makes the band 0.66 eV wide at half its height in the cold, and 0.70 eV at 300 K. The two states' parabolas cross 3.9 eV up, which is the classical barrier to capture without light. Any error in HSE06's gap passes into these energies.", "At a charge of −3 at least one starting structure didn't settle, or rearranged the whole cell, and is left out. Where La has a partly filled d or f shell, its levels are less sure, since r²SCAN misplaces such a shell.", "At a charge of 0 the electron settles on La, whose empty 4f levels r²SCAN puts too low, so that charge's energy and levels aren't settled. Whether a charge more negative than 0 is stable isn't known, since that turns on an energy that this method can't give.", "These numbers aren't settled, and are only for information. With the Fermi level at the valence-band top, the formation energy came out at 1.33 eV at a charge of 0, 8.99 eV at −1, 15.04 eV at −2 and 21.39 eV at −3. A localised carrier's energy is from an orbital of the distorted cell without it, and moves with its band edge from r²SCAN to HSE06. Counted from the valence-band top, the runs put the level (+1/0) at 5.19 eV and the level (0/−3) at 6.69 eV.", "O₂ is taken as no richer than at 1000 K and 1 bar, and all else is at 0 K. With the Fermi level less than 3.86 eV above the valence-band top its energy is below zero, so it would form until it had pushed the Fermi level back.", "The remaining notes are on the crystal's structure and ground state.", "Learned potentials relaxed some other structures of this formula and put them higher, and DFT didn't calculate them, so one may still be lower."]}, "run_times": {"this_property": ["Our DFT code, r²SCAN single point (20 atoms, 45 k-points): 6 s on 4 vCPUs (AMD EPYC).", "Our DFT code, HSE06 single point (20 atoms, 30 k-points): 35 s on 16 vCPUs (AMD EPYC).", "Our DFT code, r²SCAN single point with band energies (20 atoms, 90 k-points, bands at 4 k-points): 21 s on 4 vCPUs (AMD EPYC).", "Our DFT code, r²SCAN DFPT Γ-point phonons, permittivity and Born charges with their ground state (20 atoms, 45 k-points, further k-points of its own for the field's response): 82 s on 16 vCPUs (Intel Xeon).", "pydefect, finite-size charge corrections, 27 runs: 2 to 4 s each on 4 vCPUs (AMD EPYC), summing to 71 s.", "Its runs, timed or not, include those on the perfect crystal, and any on an element, but not those behind its hull of competing phases."]}}